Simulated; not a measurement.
{"formula": "YTa3N6", "space_group": "P2_1/m", "property": "effective masses", "method": {"name": "r²SCAN without spin–orbit coupling or phonons, as the bare bands' conductivity masses, averaged over each edge's carriers at 300 K", "program": "The DFT code and BoltzTraP2 26.3.1", "known_error": "In our tests against HSE06 with spin–orbit coupling, r²SCAN's mean masses were 8% off for the electrons of 12 semiconductors and 13% off for the holes of nine, which were mostly too light."}, "notes": ["A carrier's mass is the harmonic mean over directions.", "The distance to the next band is the least at one k-point, among the states within 0.1 eV of the edge."], "structure": {"cell": {"a": 8.531, "b": 3.151, "c": 8.862, "beta": 107.64}, "sites": [["Y", "2e", 0.0761, 0.25, 0.1959], ["Ta", "2e", 0.1641, 0.25, 0.5853], ["Ta", "2e", 0.4849, 0.25, 0.3273], ["Ta", "2e", 0.6807, 0.25, 0.0098], ["N", "2e", 0.1389, 0.25, 0.9496], ["N", "2e", 0.3866, 0.25, 0.5332], ["N", "2e", 0.4719, 0.25, 0.0956], ["N", "2e", 0.6928, 0.25, 0.767], ["N", "2e", 0.7542, 0.25, 0.2732], ["N", "2e", 0.9259, 0.25, 0.5918]], "relaxed_in": "r²SCAN", "starting_structure": "a calculated one from the Alexandria database"}, "values": {"electron_mass_mₑ": 0.65, "electron_masses_by_direction_mₑ": {"along b": 0.43, "at 12° from the normal to the bc plane": 0.49, "at 12° from c": 3.6}, "electron_density_of_states_mass_mₑ": 1.2, "effective_density_of_conduction_states_at_300_K_per_cm3": 3.2e+19, "conduction_bottom_at": "Γ", "distance_to_the_next_conduction_band_eV": 0.57, "hole_mass_mₑ": 0.79, "hole_masses_by_direction_mₑ": {"along b": 0.6, "at 17° from [101]": 0.8, "at 15° from [10−1]": 1.1}, "hole_density_of_states_mass_mₑ": 1.3, "effective_density_of_valence_states_at_300_K_per_cm3": 3.6e+19, "valence_top_at": "Γ", "distance_to_the_next_valence_band_eV": 0.01}, "ground_state": {"method": "r²SCAN", "program": "dft", "energy_above_hull_meV_per_atom": 58, "magnetic_order": "none"}, "notes_on_the_results": {"notes": ["The remaining notes are on the crystal's structure and ground state.", "At its size, the gap in r²SCAN is typically 20 to 40% too narrow, by our tests, and can be under half the real one."]}, "run_times": {"this_property": ["r²SCAN single point with band energies, 6 runs (20 atoms, 90 k-points): from 9 s (bands at 72 k-points) to 22 s (bands at 258 k-points) on 16 vCPUs (AMD EPYC), summing to 93 s.", "r²SCAN single point with band energies (20 atoms, 90 k-points, bands at 1 k-point): 13 s on 4 vCPUs (AMD EPYC).", "BoltzTraP2, band interpolation and Boltzmann transport (20 atoms, 4 bands, 623 irreducible k-points): 28 s on 4 vCPUs (AMD EPYC).", "Together these used 28 vCPU-minutes."]}}